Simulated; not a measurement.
{"formula": "SrSnSe3", "space_group": "Pnma", "property": "electric field gradients and quadrupole couplings", "method": {"name": "r²SCAN+rVV10", "program": "dft", "known_error": "In our tests on 74 crystals, 83 quadrupole couplings of various elements lay typically 10% from the measured ones, and within 25% four times in five, though small ones can be far off."}, "notes": ["The gradients are for atoms at rest. Vzz is the tensor's principal value of largest size. A coupling is the size of eQVzz/h, for the isotope's tabulated quadrupole moment Q (Stone, IAEA, INDC(NDS)-0833, 2021). A site's number counts its element's sites in the structure's order.", "Spin–orbit coupling is left out, which can move the gradients at and beside Sn. In our tests it moved some heavy elements' by next to nothing, and Bi's in Bi₂Se₃ by over half."], "caution": "The crystal's structure or ground state is in some doubt; see the notes after the results.", "values": {"sites": {"Sr": {"Vzz_1e21_V_per_m2": -2.72, "asymmetry": 0.69, "Vzz_axis": "at 41° to its shortest bond (to Se)", "isotope": "87Sr", "quadrupole_coupling_size_MHz": 20.1, "highest_NQR_line_MHz": 3.21}, "Sn": {"Vzz_1e21_V_per_m2": -4.37, "asymmetry": 0.64}, "Se1": {"Vzz_1e21_V_per_m2": 27.1, "asymmetry": 0.36}, "Se2": {"Vzz_1e21_V_per_m2": -22.6, "asymmetry": 0.57}, "Se3": {"Vzz_1e21_V_per_m2": 10.4, "asymmetry": 0.63}}}, "structure": {"cell": {"a": 8.562, "b": 4.06, "c": 14.845}, "sites": [["Sr", "4c", 0.0824, 0.25, 0.1768], ["Sn", "4c", 0.3275, 0.25, 0.9397], ["Se", "4c", 0.1958, 0.25, 0.7816], ["Se", "4c", 0.3545, 0.25, 0.503], ["Se", "4c", 0.4697, 0.25, 0.1075]], "relaxed_in": "r²SCAN+rVV10", "starting_structure": "a guess, made by putting other elements into another crystal's structure, and relaxing or resizing it with learned potentials"}, "ground_state": {"method": "r²SCAN+rVV10", "program": "dft", "energy_above_hull_meV_per_atom": 2, "magnetic_order": "none"}, "notes_on_the_results": {"notes": ["The remaining notes are on the crystal's structure and ground state.", "In r²SCAN+rVV10, a gap as narrow as this crystal's is often half the real one, or less."]}, "run_times": {"this_property": ["r²SCAN+rVV10 single point with electric field gradients (20 atoms, 84 k-points): 18 s on 16 vCPUs (AMD EPYC)."]}}